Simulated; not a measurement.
{"formula": "Ca4PtGa3", "space_group": "Pmm2", "property": "electron–phonon coupling and superconductivity", "method": {"name": "Harmonic phonons and their coupling to the electrons by linear response in r²SCAN, without spin–orbit coupling, and then the isotropic Eliashberg equations, with an assumed μ* of 0.13, the conventional value (arXiv:cond-mat/9604124), which we take at the phonons' root mean square energy", "program": "dft", "known_error": "In our tests on 39 superconductors it gave 0.3 to 5.5 times the measured transition temperature, and typically 1.3 times, on 20 its λ was typically 1.5 times the value inferred from experiment, and a few metals that hardly superconduct, or don't, got transitions of up to 12 K."}, "notes": ["The mesh of phonons stands for a supercell 11 Å wide. The electrons' smearing of 0.4 eV, with which the phonons were calculated, can hide a weak charge-density wave. For the sums over the Fermi surface, the phonons and their coupling were interpolated onto a much denser mesh.", "Spin–orbit coupling is left out, which may matter with Pt.", "A transition temperature of zero means that none was found down to 0.1 K.", "Our own script gets the gap at 0 K, which is Δ and not 2Δ, from the isotropic transition by Mitrović's fit, the coherence length from that gap, and the penetration depth from λ and the plasma energy, as means over directions for a crystal without defects."], "caution": "Some of these results are doubtful; see the notes after them.", "structure": {"cell": {"a": 4.233, "b": 4.323, "c": 11.084}, "sites": [["Ca", "1a", 0, 0, 0], ["Ca", "1b", 0, 0.5, 0.2962], ["Ca", "1c", 0.5, 0, 0.5157], ["Ca", "1d", 0.5, 0.5, 0.7954], ["Pt", "1a", 0, 0, 0.7099], ["Ga", "1b", 0, 0.5, 0.5946], ["Ga", "1c", 0.5, 0, 0.22], ["Ga", "1d", 0.5, 0.5, 0.0835]], "relaxed_in": "r²SCAN", "starting_structure": "a calculated one from the Alexandria database"}, "values": {"electron_phonon_coupling_lambda": 0.4, "lambda_by_the_element_that_moves": {"Ca": 0.14, "Pt": 0.08, "Ga": 0.17}, "three_lowest_branches_share_of_lambda_percent": 31, "most_strongly_coupled_share_of_the_zone_that_gives_half_of_lambda_percent": 41, "superconducting_temperature_K": 0.17, "superconducting_temperature_at_other_mu_star_K": {"0.10": 0.42, "0.16": 0}, "superconducting_temperature_anisotropic_K": 0.61, "superconducting_temperature_by_mcmillans_formula_K": 0.21, "superconducting_temperature_by_allen_and_dynes_formula_K": 0.21, "superconducting_gap_meV": 0.026, "london_penetration_depth_nm": 68, "coherence_length_nm": 2600, "sommerfeld_coefficient_with_phonon_enhancement_mJ_per_K2_per_mol_of_formula_units": 15, "states_of_both_spins_at_fermi_level_per_eV_per_atom": 0.55, "plasma_energy_eV": 3.4, "root_mean_square_fermi_speed_1e6_m_per_s": 0.46, "coupling_weighted_logarithmic_mean_phonon_energy_meV": 11, "coupling_weighted_root_mean_square_phonon_energy_meV": 14, "lambda_times_mean_square_phonon_energy_meV2": 76, "phonon_energy_below_which_half_of_lambda_lies_meV": 11, "highest_phonon_energy_meV": 28}, "ground_state": {"method": "r²SCAN", "program": "dft", "energy_above_hull_meV_per_atom": 27, "magnetic_order": "none"}, "notes_on_the_results": {"notes": ["The anisotropic transition temperature is from equations that let the gap vary over the Fermi surface, and follow the density of states away from the Fermi level. At a quarter of that temperature, the middle 90% of the states at the Fermi level have gaps of 0.016 to 0.118 meV, a spread of 256% of their mean. With a transition under 1 K, that spread is unsure, and isn't among the values.", "With an eighth of the points on the mesh for the Fermi surface, λ comes out within 1%, and the transition within 0.1 K. The full mesh's density of states is within 3% of the converged one. The phonons' own mesh wasn't refined. The phonons were calculated directly at none of the wavevectors that would double the primitive cell, so an instability there could be missed.", "A run warned that the anisotropic equations gave gaps of both signs. An assumed μ* can then stand for too little repulsion, so their transition temperature may be too high.", "The anisotropic transition temperature is over three times the isotropic one. It and the gaps' spread may rest on the coupling between a few states, which the mesh may not resolve."]}, "run_times": {"this_property": ["r²SCAN single point, 2 runs (8 atoms): 12 s (50 k-points) and 59 s (432 k-points) on 4 vCPUs (Intel Xeon).", "r²SCAN relaxation (8 atoms, 196 k-points, 6 steps): 30 s on 16 vCPUs (Intel Xeon).", "r²SCAN DFPT electron–phonon coupling with its ground state, Boltzmann resistivity and Eliashberg equations (8 atoms, 243 k-points, 9-point q-mesh, 4,608-point fine k- and q-mesh): 19 min on 60 vCPUs (Intel Xeon).", "Together these used 19 vCPU-hours."]}}